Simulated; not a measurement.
{"fragment": "SiH3Cl", "formula": "SiH3Cl", "covered_by": "N(CH3)2*, 5 in the cell, or 4.0 a nm²", "face": "tetragonal WSi₂(112)", "about": "Part of a network of reactions for the thermal atomic layer deposition of WSi2 on itself. The slab was cut from the crystal at rev-vdW-DF2's lattice (a = 3.226, c = 7.858 Å), and is 8.4 Å thick, with its lowest 57% of atoms held and Si outermost. In rev-vdW-DF2 it had the lowest surface energy of 19 endings of 9 low-index faces that aren't polar, each in its smallest cell, at chemical potentials midway between those of the film's equilibria with its two neighbouring solids. In rev-vdW-DF2's tests of this slab with Cl, CO and an adatom, a finer k-mesh than the energies' moved an energy of adsorption by up to 0.005 eV (0.3%), a wider cell (where the site was the same) by 0.04 eV (2.4%), and more held layers by 0.09 eV (5.5%), where the percentages are of those energies' mean size. Its outer atoms shift off their symmetric places, in patterns that lie within 0.02 eV a cell of one another. The film is taken to be this form of the crystal, though it may grow in another, or be amorphous.", "method": "Plane-wave PAW DFT in our DFT code. rev-vdW-DF2 made the structures and vibrations, from starts that learned potentials proposed, and r²SCAN+rVV10, optB88-vdW and RPBE are single points on those structures. optB88-vdW is close kin to rev-vdW-DF2, so their agreement shows little. RPBE has no dispersion, so it binds large fragments too weakly, to the slab and to each other. A star marks what is adsorbed. Energies are electronic, with no zero-point energy unless they say so. PET-MAD ran with D3 dispersion. The slab is W24Si60, with its lowest 48 atoms held, in a cell of 1.24 nm² by 27.5 Å, with a dipole correction. Its k-mesh is 2×2 shifted for structures and 3×3 for energies, which are extrapolated from a Gaussian smearing of 0.2 eV. Each energy had a search for lower electronic states. rev-vdW-DF2's also tested for a magnet, and the other methods have spin only where it found one. In a bond or a structure the slab's atoms are marked (s) and the layer's (l), and z is from the slab's highest atom under the layer alone. Atoms count as bonded within 1.22 times the sum of their covalent radii plus 0.1 Å, and hollows of different stacking aren't told apart. Wavenumbers are with the slab held still, so by the reduced mass the stretch of a bond to one of its atoms is too low, by up to about half where that atom is much the lighter. The layer is held still too, so the stretch of a heavy atom's bond to one of its light atoms can be several times too low. The layer's copies are spectators, and whatever the equation names is added to them. Every structure has that same count, which stay whole on the slab but are arranged anew, and its energy is taken against the layer alone, as its own search arranged it, which needn't be the lowest way. What is added can squeeze the spectators into the rest of a small cell, which can cost more than on a wide face at this coverage. Only a metal atom that is added, bare or in a complex, may bond to spectators, and not if one of its ligands is their like. Any other bond to one counts as another species, and so as another step. Whether such a layer would form, or last at a process's temperature, isn't tested here.", "the_layer_alone_in_rev-vdW-DF2": {"copies_by_their_bonds": {"N to 1 Si": 5}}, "known_errors": ["Against 9 binding energies of H, O and small molecules on Ru, Rh and Ir, derived from measurements, the mean absolute error was 0.33 eV (29% of the mean size) in rev-vdW-DF2, 0.49 (43%) in r²SCAN+rVV10, 0.33 (29%) in optB88-vdW and 0.29 (25%) in RPBE. In rev-vdW-DF2, all of them were too strong. RPBE's error is mostly that of NH₃ and two alkanes, which it binds too weakly or not at all. In rev-vdW-DF2, 7 differences between them of over 0.2 eV (0.61 on average) were 25% off, and 100% had the right sign. So rev-vdW-DF2 missed our pass mark (0.2 eV and 25%, with differences under 50% off and 85% right in sign). Trends between faces are barely tested. No measured case had a halogen, a precursor or a large ligand, or was on Mo or a compound.", "That check is of clean faces. Among spectators only two values were checked, water's binding among O on Ru and CO's barrier to burning among O on Rh (with 0.44 of a layer, against the measured 0.5), and the mean absolute error was 0.18 eV (20% of the mean size) in rev-vdW-DF2, 0.33 (37%) in r²SCAN+rVV10, 0.18 (21%) in optB88-vdW and 0.27 (30%) in RPBE. These are too few for a pass.", "A lower arrangement may exist. A fragment that is no step's reactant has seldom had such a start.", "Of 161 random states and tops on covered faces, a search twice as long from another seed found one lower by over 0.1 eV for 29 (18%), by 1.12 eV at most, and only a higher one for 25. It found one for 1 of the 2 that had none.", "In 14 random cases with no spin in the narrower cells, VASP's r²SCAN+rVV10 gave the saddles' heights over their two ends within 0.008 eV of this program's on average (1.0% of their mean size), and 0.04 eV at worst."], "search": "The learned potential PET-MAD relaxed 56 starts, and then 48 changes to the lowest. The starts brought the free molecule down onto the layer or into a hole in it, or took its poses from the clean face, so a lower form may lie behind a barrier. Some were set aside, as it bonded to a spectator (1 start). Another learned potential relaxed the lowest again. DFT relaxed 6 of the proposed structures.", "reaction": "SiH3Cl(g) → SiH3Cl*", "its_energy_eV": {"covered": {"rev-vdW-DF2": -0.31, "r²SCAN+rVV10": -0.33, "optB88-vdW": -0.42, "RPBE": 0.2, "range": "0.62 eV, 197% of their mean size (0.11 eV without RPBE)", "signs": "differ, but only by RPBE's"}, "clean": {"rev-vdW-DF2": -0.34, "r²SCAN+rVV10": -0.35, "optB88-vdW": -0.39, "RPBE": 0.14}}, "rise_from_the_clean_face_eV": {"rev-vdW-DF2": 0.03, "r²SCAN+rVV10": 0.01, "optB88-vdW": -0.02, "RPBE": 0.05, "range": "0.07 eV, of values near zero (0.05 eV without RPBE)", "signs": "too near zero to tell"}, "in_rev-vdW-DF2": {"bonded": "it lies clear of the slab", "bonded_on_the_clean_face": "no bond to the slab", "bonds_to_the_slab_Å": "none, and the nearest contact is 3.10 Å", "own_bonds_Å": {"Si1–H2": 1.49, "Si1–H3": 1.49, "Si1–H4": 1.49, "Si1–Cl5": 2.07}, "bader_charge_e": -0.01, "bader_charges_e": {"Si1": 2.68, "H2": -0.65, "H3": -0.65, "H4": -0.64, "Cl5": -0.76}, "work_function_eV": {"the_layer_alone": 3.69, "with_it": 3.93}, "wavenumbers_cm-1": "20 33 41 70 86 171 513 647 650 900 916 920 2142 2184 2193", "to_the_nearest_spectators_Å": ["Si1–H(l) 2.89", "Cl5–H(l) 3.13", "Si1–H(l) 3.29"], "structure_Å": "Si1 0.00 0.00 4.28; H2 -1.48 0.04 4.36; H3 0.45 -0.31 2.90; H4 0.59 1.28 4.76; Cl5 0.67 -1.52 5.53; H(l) -0.99 1.74 2.20; H(l) 1.61 -2.63 2.75; H(l) 1.69 2.10 2.39"}, "run_times": ["a search for a fragment's layers with the learned potential PET-MAD (165 atoms): 5,395 s on 16 vCPUs (AMD EPYC).", "anneals by molecular dynamics, and relaxations with a learned potential, and not DFT (129 atoms): 86 s on one shared H100.", "relaxations with a learned potential, and not DFT, 2 runs (129 to 134 atoms): 1 s each on one shared H100.", "rev-vdW-DF2 relaxation of a slab in our DFT code, 10 runs (129 to 134 atoms): 134 to 1,768 s each on 16 vCPUs (AMD EPYC, Intel Xeon).", "rev-vdW-DF2 single point on a slab in our DFT code, with a search for lower electronic states, 4 runs (129 to 134 atoms): 40 to 313 s each on 16 vCPUs (AMD EPYC).", "a search for a fragment's poses with the learned potential PET-MAD (89 atoms): 133 s on 16 vCPUs (AMD EPYC).", "a search for a fragment's poses among spectators with the learned potential PET-MAD (134 atoms): 875 s on 16 vCPUs (Intel Xeon).", "r²SCAN+rVV10 single point on a slab in our DFT code, with a search for lower electronic states, 2 runs (129 to 134 atoms): 128 to 479 s each on 16 vCPUs (AMD EPYC, Intel Xeon).", "optB88-vdW single point on a slab in our DFT code, with a search for lower electronic states, 2 runs (129 to 134 atoms): 52 to 97 s each on 16 vCPUs (AMD EPYC, Intel Xeon).", "RPBE single point on a slab in our DFT code, with a search for lower electronic states, 2 runs (129 to 134 atoms): 35 to 95 s each on 16 vCPUs (AMD EPYC, Intel Xeon).", "rev-vdW-DF2 force constants of an adsorbate by finite differences in our DFT code (134 atoms): 574 s on 16 vCPUs (Intel Xeon)."]}